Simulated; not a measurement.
{"formula": "MnPd", "space_group": "P4/mmm", "property": "surface energy and work function", "of": {"face": "(0 0 1)", "terminations": ["Mn, with Pd at 1.81 Å beneath it as cut", "Pd, with Mn at 1.81 Å beneath it as cut"]}, "method": {"name": "r²SCAN on a slab", "program": "dft", "known_error": "In our r²SCAN tests on four faces of Fe and Ni, work functions were 0.25 to 1.0 eV too low, and Fe's mean surface energy matched measurement; other magnets' are untested."}, "notes": ["The slab was started in the crystal's magnetic order, and no other was tried at the face.", "The surface stress is rough: in our test on one face of a metal, it went from 0.8 to 1.9 N/m with the mesh and the thickness.", "The moments are sizes, for each element's outermost atoms, however deep those lie. Each is within a sphere whose radius is about 0.4 of its atom's shortest bond, so a change in that bond at the face changes the value by that alone.", "The cut breaks 49.4 Mn–Pd (2.71 Å) bonds per nm², for the two new faces together.", "The slab's two sides differ, so its energy and stress are their means, and any pair of numbers is in the order of the terminations.", "The slab is bare and stoichiometric. A learned potential (PET-OMat) chose its cut and starting positions, from which r²SCAN relaxed it, with its middle held. A reconstruction may have been missed, and no other thickness was tried.", "The remaining notes are on the crystal's structure and ground state.", "r²SCAN can give a metal moments that are too large, or that the real one lacks, and can choose the wrong order.", "r²SCAN's large moments on Mn made several metals' volumes over 5% too large in our tests."], "values": {"mean_surface_energy_J_per_m2": 1.93, "work_function_eV": [4.28, 4.58], "mean_tensile_surface_stress_averaged_over_directions_N_per_m": 1.0, "outer_atoms_move_out_from_slab_middle_A": [{"Mn": -0.01}, {"Pd": -0.09}], "moment_within_spheres_of_topmost_atoms_μB": [{"Mn": 4.29}, {"Mn": 4.05}], "their_moment_within_spheres_in_the_crystal_μB": [{"Mn": 4.12}, {"Mn": 4.12}]}, "structure": {"cell": {"a": 2.847, "c": 3.626}, "sites": [["Mn", "1a", 0, 0, 0], ["Pd", "1d", 0.5, 0.5, 0.5]], "relaxed_in": "r²SCAN", "starting_structure": "a measured one from the Crystallography Open Database", "slab": {"atoms": 16, "thickness_A": 14.5, "surface_cell": {"a": 4.03, "b": 4.03, "gamma": 90.0}}}, "ground_state": {"method": "r²SCAN", "program": "dft", "energy_above_hull_meV_per_atom": 0, "magnetic_order": "antiferromagnetic"}, "notes_on_the_results": {"notes": ["Another cut of this face gives 2.16 J/m²."]}, "run_times": {"this_property": ["The learned potential PET-OMat, first guess at the structure, which DFT may not use (4 atoms): 8 s on 4 vCPUs (AMD EPYC).", "The learned potential PET-OMat, screening and relaxations of candidate slabs, 3 runs (at most 96 atoms): from 24 s (1 face) to 1.8 min (12 faces) on 16 vCPUs (AMD EPYC), summing to 2.6 min.", "r²SCAN relaxation in a fixed cell, 5 runs (spin-polarised, cell with vacuum): from 98 s (16 atoms, 81 k-points, 3 steps) to 20 min (32 atoms, 40 k-points, 4 steps) on 16 vCPUs (AMD EPYC), summing to 32 min.", "r²SCAN single point, 7 runs (spin-polarised): from 45 s (8 atoms, 1,800 k-points) to 8.5 min (32 atoms, 75 k-points, cell with vacuum) on 16 vCPUs (AMD EPYC), summing to 22 min.", "r²SCAN single point, 3 runs (4 atoms, spin-polarised): from 31 s (3,528 k-points) to 82 s (3,450 k-points) on 4 vCPUs (AMD EPYC), summing to 3.1 min.", "Together these used 15 vCPU-hours.", "These runs were for 5 cuts of its faces together."]}}